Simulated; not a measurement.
{"formula": "Na3SiSe4", "space_group": "P2_1/c", "property": "point defect", "of": {"defect": "I on Se's site", "site": ["Se", "4e", 0.1403, 0.6808, 0.5753]}, "method": {"name": "r²SCAN+rVV10 supercell at one k-point, searched from several starting structures in PBEsol, corrected for its size, and set against HSE06's band edges", "program": "VASP 6.6.1, with our DFT code for the band edges and the permittivity, and pydefect 0.10.1 for the correction"}, "notes": ["Charges from +1 to −1 were calculated, in a supercell of 128 atoms whose images lie 14.4 Å apart. There, at one mean-value k-point, away from Γ, VASP relaxed twelve defect structures with PBEsol, and then, with r²SCAN+rVV10, the best at each charge that the defect held. A relaxation stops, often at its first step in the second functional, once it is predicted to gain under 4 meV more in the first or 8 meV in the second, and that gain is counted. One that runs out of steps may have up to 50 meV left. The size correction (after Kumagai and Oba) uses a static permittivity of 8.1 to 8.5 by axis. Of three sites it is on the one that is lowest at a charge of +1, by 0.11 and 0.68 eV in PBEsol. Its other charges were started only there, and on another site its levels may differ. Of the eight sites that Se has, only three were calculated.", "I₂ is taken as no richer than at 1000 K and 1 bar, and all else is at 0 K.", "The remaining notes are on the crystal's structure and ground state.", "The gap in r²SCAN+rVV10 is typically 20 to 30% too narrow, by our tests."], "caution": "Some of these results are doubtful; see the notes after them.", "values": {"host_band_gap_eV": 2.73, "stable_charges": [1], "further_charges_may_be_stable": true, "transition_levels": [], "formation_energy_with_fermi_level_at_valence_band_top_eV": {"+1": 0.26}, "formation_energy_with_fermi_level_in_mid_gap_eV": null, "growth_for_these_energies": {"favours_the_defect": "most", "chemical_potentials_from_elements_at_0_K_eV": {"I": -1.06, "Se": 0.0}, "in_equilibrium_with": ["I₂ gas at 1000 K and 1 bar", "elemental Se"]}}, "structure": {"cell": {"a": 7.256, "b": 16.859, "c": 13.624, "beta": 98.96}, "sites": [["Na", "4e", 0.0137, 0.202, 0.2848], ["Na", "4e", 0.0537, 0.5505, 0.7185], ["Na", "4e", 0.2468, 0.0659, 0.5004], ["Na", "4e", 0.2972, 0.6703, 0.9913], ["Na", "4e", 0.4278, 0.6118, 0.4788], ["Na", "4e", 0.4272, 0.1727, 0.7675], ["Si", "4e", 0.1128, 0.2243, 0.0277], ["Si", "4e", 0.3923, 0.5265, 0.231], ["Se", "4e", 0.058, 0.1812, 0.6365], ["Se", "4e", 0.1403, 0.6808, 0.5753], ["Se", "4e", 0.139, 0.5662, 0.1266], ["Se", "4e", 0.1975, 0.1077, 0.1177], ["Se", "4e", 0.3233, 0.0323, 0.8674], ["Se", "4e", 0.3362, 0.2341, 0.4431], ["Se", "4e", 0.4072, 0.5431, 0.8469], ["Se", "4e", 0.4791, 0.1512, 0.2202]], "relaxed_in": "r²SCAN+rVV10", "starting_structure": "a calculated one from the Materials Project"}, "ground_state": {"method": "r²SCAN+rVV10", "program": "our DFT code", "energy_above_hull_meV_per_atom": 1, "magnetic_order": "none"}, "notes_on_the_results": {"notes": ["Aligned by the mean electrostatic potential, HSE06's valence-band top lies 0.35 eV below r²SCAN+rVV10's, and its conduction-band bottom 0.35 eV above r²SCAN+rVV10's, whose gap is 2.04 eV with the supercell's settings. Unless it is said below, a deep level stays put while those edges move, so its depth changes by that edge's shift.", "At a charge of +1, it has 1 Si at 2.61 Å and 1 Na at 3.11 Å, where Se had 1 Si at 2.25 Å and 1 Na at 2.88 Å. At a charge of −1, it has 1 Si at 2.83 Å and 5 Na at 3.10 to 3.30 Å, where Se had 1 Si at 2.25 Å and 4 Na at 2.88 to 3.07 Å, and lies 0.6 Å off the site, and one Se atom has moved 0.9 Å away from the defect's site.", "The following capture's numbers are only for information, and aren't settled, since the energy of one of its two charges isn't. At a charge of +1 the defect can capture an electron from the conduction-band bottom, which frees 1.42 eV. Its luminescence isn't settled, since with the atoms held the charge of 0 didn't stay on the defect, so these numbers are only for information. The atoms then move, by 7.8 amu^½ Å in mass-weighted distance, and give 1.05 eV to phonons, so the emission peaks at 0.37 eV. Of that relaxation, 0.11 eV is the correction for the cell's size, mostly for the ions' polarisation beyond it. The motion and its forces are only those within the cell. By the forces that set off that motion, the phonons' mean energy is 13 meV, and so the Huang–Rhys factor is 80. That makes the band 0.28 eV wide at half its height in the cold, and 0.55 eV at 300 K. The two states' parabolas cross 0.03 eV up, which is the classical barrier to capture without light. Any error in HSE06's gap passes into these energies. This capture is at the level (+1/0), 1.32 eV above the valence-band top and 1.42 eV below the conduction-band bottom. That isn't among the levels above, since the state at a charge of 0 misses being stable by 0.02 eV where it comes nearest. In that state, with one unpaired electron and 83% of the atoms' spin on two Se, it has 1 Si at 2.69 Å and 1 Na at 3.10 Å, where Se had 1 Si at 2.25 Å and 1 Na at 2.88 Å, and lies 0.3 Å off the site.", "At a charge of −1, but for the move of the conduction-band bottom to HSE06's, electrons are bound hardly more deeply than in the perfect crystal, if at all, and may lie on the host. So that charge isn't counted. Whether a charge more negative than +1 is stable isn't known, since that turns on an energy that this method can't give.", "These numbers aren't settled, and are only for information. With the Fermi level at the valence-band top, the formation energy came out at 1.57 eV at a charge of 0 and 2.85 eV at −1. Counted from the valence-band top, the runs put the level (+1/−1) at 1.29 eV. In mid-gap the formation energy came out at 1.48 eV.", "Only the nearest neighbours are listed, so longer bonds may be left out. HSE06 often makes so wide a gap too narrow, by a few tenths of an eV or, in the widest, by over 2 eV, so levels may lie further from one edge or both than is given, and one just inside the true gap may be missed. The edges' error also passes into the formation energies of charged states, and of those with a shallow or localised carrier."], "on_the_method": {"known_error": "Twenty donors' levels were 0.15 eV from measured ones on average, but the seven deeper than 0.1 eV were 0.4 off and the worst 1.4; formation energies were 0.5 eV off for Schottky and Frenkel pairs, nearly all in halides, and a like calculation of neutral oxygen vacancies was 0.8 eV off."}}, "run_times": {"this_property": ["Our DFT code, r²SCAN single point, 2 runs (64 atoms): 12 s (8 k-points) and 80 s (36 k-points) on 16 vCPUs.", "Our DFT code, r²SCAN single point with band energies, 3 runs (64 atoms): from 56 s (16 k-points, bands at 4 k-points) to 1.8 min (8 k-points, bands at 34 k-points) on 16 vCPUs (Intel Xeon), summing to 4.2 min.", "Our DFT code, HSE06 single point with band energies (64 atoms, 3 k-points, bands at 2 k-points): 11 min on 32 vCPUs (Intel Xeon).", "Our DFT code, r²SCAN DFPT Γ-point phonons, permittivity and Born charges with their ground state (64 atoms, 12 k-points, further k-points of its own for the field's response): 11 min on 16 vCPUs (AMD EPYC).", "pydefect, finite-size charge corrections, 12 runs: 2 to 4 s each on 4 vCPUs, summing to 28 s.", "Its runs, timed or not, include those on the perfect crystal, and any on an element, but not those behind its hull of competing phases."]}}